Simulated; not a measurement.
{"formula": "BaCr4Sb2O12", "space_group": "I4/m", "property": "band gap", "method": {"name": "HSE06, without phonons or spin–orbit coupling, but for the values that name the coupling", "program": "dft", "known_error": "In our tests on 44 magnetic insulators of 3d metals, HSE06 missed the measured gap, mostly an edge of absorption, by 0.7 eV on average, and was usually too wide."}, "notes": ["Whether the gap is direct is judged in the zone of the magnetic cell, which is twice as large as the crystal's primitive cell and folds its bands.", "Excitations within a partly filled d shell can absorb light far below this gap.", "That is with the moments along c, and is only an estimate, since a magnet's band edges may be other states in the two methods.", "The remaining notes are on the crystal's structure and ground state.", "r²SCAN+U can choose the wrong magnetic order, or give one to a crystal that really has none."], "caution": "The crystal's structure or ground state is in some doubt; see the notes after the results.", "structure": {"cell": {"a": 10.101, "c": 9.059}, "sites": [["Ba", "4e", 0, 0, 0.2191], ["Cr", "16i", 0.1506, 0.3322, 0.1654], ["Sb", "8h", 0.1643, 0.6482, 0], ["O", "8h", 0.1528, 0.1969, 0], ["O", "8h", 0.1608, 0.4562, 0], ["O", "16i", 0.0424, 0.6681, 0.1682], ["O", "16i", 0.1529, 0.2014, 0.3345]], "relaxed_in": "r²SCAN+U (U = 1 eV on Cr)", "starting_structure": "a guess, made by putting other elements into another crystal's structure, and relaxing or resizing it with learned potentials"}, "values": {"band_gap_eV": 4.67, "gap_type": "indirect", "least_direct_gap_eV": 4.74, "band_gap_with_spin_orbit_eV": 4.67, "sizes_of_the_largest_moments_within_atomic_spheres_μB": {"Cr": 2.42}}, "ground_state": {"method": "r²SCAN+U", "program": "dft", "energy_above_hull_meV_per_atom": 0, "band_gap_eV": 3.22, "band_gap_with_spin_orbit_eV": 3.22, "magnetic_order": "antiferromagnetic"}, "notes_on_the_results": {"notes": ["Spin–orbit coupling doesn't change the gap in r²SCAN+U on this structure, and so is taken not to change HSE06's.", "The remaining notes are on the crystal's structure and ground state.", "In rougher runs, whose k-points may differ, another magnetic order lies only 2.0 meV per Cr above the one that is given, and has a gap in r²SCAN+U that is about 0.4 eV narrower."]}, "run_times": {"this_property": ["HSE06 single point with band energies (76 atoms, 4 k-points, bands at 4 k-points, spin-polarised): 99 s on 32 vCPUs (AMD EPYC)."]}}